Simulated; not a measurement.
{"formula": "V2Ni3Ru3", "space_group": "Pmmm", "property": "magnetic moments under pressure", "method": {"name": "r²SCAN, from cells of slightly less and more volume with the shape and atoms relaxed, at 0 K", "program": "dft", "known_error": "In our tests of r²SCAN on three strongly magnetic metals, the net moment's fall with pressure was within 12% of the measured one in two of them, but three times too small in YFe₂, and in 29 crystals whose d ln m/d ln V was 1 or more, another meta-GGA found no magnetic order in half, and typically differed by a factor of two in the rest."}, "caution": "The crystal's structure or ground state is in some doubt; see the notes after the results.", "values": {"log_moment_slope_with_log_volume": 8.55, "hydrostatic_bulk_modulus_GPa": 267}, "structure": {"cell": {"a": 3.672, "b": 3.768, "c": 7.037}, "sites": [["V", "2q", 0, 0, 0.2472], ["Ni", "1e", 0, 0.5, 0], ["Ni", "2t", 0.5, 0.5, 0.2442], ["Ru", "1b", 0.5, 0, 0], ["Ru", "1d", 0.5, 0, 0.5], ["Ru", "1g", 0, 0.5, 0.5]], "relaxed_in": "r²SCAN", "starting_structure": "a guess, made by putting other elements into a known structure and scaling its cell"}, "ground_state": {"method": "r²SCAN", "program": "dft", "energy_above_hull_meV_per_atom": 23, "magnetic_order": "antiferromagnetic", "kind_of_order_is_decided_in_this_method": false}, "notes_on_the_results": {"notes": ["With 2% less and more volume (steps of 0.02 in ln V), and the shape and atoms relaxed, in the same magnetic order, the pressure changes by +5.59 and −5.09 GPa, which is a bulk modulus of 267 GPa. Each 1% of volume changes a by 0.32%, b by 0.34% and c by 0.34%.", "The integral of the spin density's size, which is 0.09 μB per atom, changes by −16.99% when squeezed and by +17.22% when stretched, so d ln m/d ln V is 8.55.", "The remaining notes are on the crystal's structure and ground state.", "The magnetic order is undecided, since the lowest states are too close to rank with confidence. DFT often gives a metal weak moments that the real one lacks, so this one's may not be real."]}, "run_times": {"this_property": ["r²SCAN relaxation in a fixed cell, 6 runs (16 atoms, 462 k-points, spin-polarised): from 33 s (1 step) to 2.4 min (4 steps) on 16 vCPUs, summing to 9.1 min."]}}